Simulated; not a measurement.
{"formula": "MgZrNi2", "space_group": "P4/mmm", "property": "relaxed structure and formation energy", "method": {"name": "r²SCAN", "program": "dft", "known_error": "On alloys and other crystals with few anions or none in our tests, it missed measured formation enthalpies by 0.05 eV per atom and volumes by 1.5% on average. Its competing phases and elements may have used any of our builds. Put on one zero, their energies agreed within 0.13 meV per atom in nine of ten, but about one magnetic run in fifty ended in another state."}, "notes": ["A learned potential took the relaxation's first steps, and DFT finished it. No distortion of lower symmetry was looked for, except any that an order of spins or orbitals brings, so the crystal may be unstable against one.", "The hull is built from a list of measured and predicted phases of these elements, in the same method. Most of those were relaxed by a learned potential and then loosely by DFT, which in a few left the potential's cell as it was.", "In our tests the cohesive energies of 22 transition metals missed by 0.4 eV per atom on average, and a compound carries its elements' errors in proportion.", "The states at the Fermi level are averaged over about 0.1 eV.", "The formation energy is relative to hcp Mg, ω-Zr (lower in r²SCAN than its usual form) and ferromagnetic fcc Ni."], "structure": {"cell": {"a": 3.155, "c": 6.229}, "sites": [["Mg", "1a", 0, 0, 0], ["Zr", "1b", 0, 0, 0.5], ["Ni", "2h", 0.5, 0.5, 0.2629]], "relaxed_in": "r²SCAN", "before_relaxation": {"source": "a calculated one from the Alexandria database", "space_group": "P4/mmm", "cell": {"a": 3.195, "c": 6.205}, "sites": [["Mg", "1a", 0, 0, 0], ["Zr", "1b", 0, 0, 0.5], ["Ni", "2h", 0.5, 0.5, 0.2593]]}}, "values": {"formation_energy_eV_per_atom": -0.254, "energy_above_hull_meV_per_atom": 91, "cohesive_energy_eV_per_atom": 4.43, "band_gap_eV": 0.0, "states_at_fermi_level_per_eV_per_atom": 0.65, "unenhanced_sommerfeld_coefficient_mJ_per_K2_per_mol_of_atoms": 1.53, "density_g_per_cm3": 6.24, "volume_Å3_per_atom": 15.5, "magnetic_order": "none", "dimensions_of_bonding": 3, "is_polar": false, "nearest_neighbours_Å": {"Zr–Ni": 2.68, "Mg–Ni": 2.77}, "neighbours": {"Mg": "8 Ni at 2.77 Å, 2 Zr at 3.11 Å and 4 Mg at 3.15 Å", "Zr": "8 Ni at 2.68 Å, 2 Mg at 3.11 Å and 4 Zr at 3.15 Å", "Ni": "4 Zr at 2.68 Å, 4 Mg at 2.77 Å and 5 Ni (1 at 2.95 and 4 at 3.15 Å)"}, "lowest_mixture_of_other_formulas": [{"formula": "MgZrNi4", "space_group": "F-43m", "share_of_atoms": 0.5, "formation_energy_eV_per_atom": -0.383, "structure_is_by_analogy": true}, {"formula": "MgZr2Ni2", "space_group": "P4/mbm", "share_of_atoms": 0.417, "formation_energy_eV_per_atom": -0.37, "structure_is_from": "OQMD"}, {"formula": "Mg", "share_of_atoms": 0.083}], "energy_above_that_mixture_meV_per_atom": 91}, "notes_on_the_results": {"notes": ["Another structure of this formula, one from the Materials Project in space group Fm-3m, lies 52 meV per atom below the crystal. That structure has a formation energy of −0.306 eV per atom and 14.9 Å³ per atom, and is listed with 4 atoms in its primitive cell. On its own mesh of k-points, that structure's gap is zero in r²SCAN.", "No lower state came from starting with parallel or opposed spins."]}, "run_times": {"relaxation_and_ground_state": ["The learned potential PET-OMat, first guess at the structure, which DFT may not use (4 atoms): 7 s on 4 vCPUs (AMD EPYC).", "r²SCAN single point, 11 runs: from 6 s (4 atoms, 150 k-points, spin-polarised) to 26 s (8 atoms, 256 k-points, spin-polarised, light settings) on 4 vCPUs (Intel Xeon), summing to 2.7 min.", "r²SCAN relaxation (4 atoms, 576 k-points, 5 steps): 15 s on 4 vCPUs (Intel Xeon).", "r²SCAN relaxation (4 atoms, 3,388 k-points, 5 steps): 6 s on 16 vCPUs (AMD EPYC).", "r²SCAN single point with band energies (4 atoms, 810 k-points, bands at 306 k-points): 16 s on 4 vCPUs (Intel Xeon).", "Together these used 15 vCPU-minutes."]}}